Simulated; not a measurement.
{"series": "Core levels after a step on bare Ir(111): first WL₆ dissociates at its bond to L; and in this step the fragment gives L to the face", "what_changes": "the ligand L", "about": "These values are gathered from the members' own records, and the series may have further members that aren't given here. A pair of members is compared in the methods that have both. The methods disagree on it if two put it in opposite orders, each by more than any stated margin, and it's otherwise too close to tell if one is within that margin. Signs are counted likewise. A percentage is null where the mean size is within the margin. Agreement between methods doesn't show that they're right.", "quantities": [{"quantity": "W 4f7/2 binding energy from the Fermi level, in eV", "methods_and_checks": ["Plane-wave PAW DFT in VASP 6.6.1, as the difference of total energies with and without a core hole, corrected on a surface for the hole's periodic images. Each functional takes the same structure, which r²SCAN+rVV10 in our DFT code relaxed, mostly from a learned potential's proposal. Each element's binding energies are tied to one measured line, so the functionals' agreement on their size shows little, and it's their changes between members that test them. The runs have a frozen core, and on our test molecules r²SCAN's 2p shifts of Al, Si, P and S were on average 6 to 7% larger than all-electron PySCF's, by up to 0.6 eV, and some metals' were off by as large a share or more. A small shift whose initial- and final-state parts nearly cancel can be off by a larger one. A member with unlike atoms of an element gives the sort that its note names. Unless the quantity names an element, that atom can be of another element from one member to the next, as the one that binds comes first. Outside metals each face has its own zero, its vacuum level, so a change of binding energy between faces includes that of their potentials, and spectra wouldn't show it as it stands. Members can differ in their site and coverage, and their own records have the known errors."], "members": [{"member": "CO", "note": "4f7/2 of W in C4O4W, bonded to 4 C, and to 3 Ir of the surface; its sort is unchecked against measurements", "r²SCAN": 30.96, "RPBE": 30.98, "PBEsol": 30.94}, {"member": "F", "note": "4f7/2 of W in F4W, bonded to 4 F, and to Ir of the surface; its sort is unchecked against measurements", "r²SCAN": 34.25, "RPBE": 34.04, "PBEsol": 33.99}], "agreement": {"margin": 0.1, "all methods": {"on_each_member's_sign": {"agree": 2, "disagree": 0}, "on_each_pair's_order": {"agree": 1, "disagree": 0}}, "RPBE against r²SCAN": {"on_each_member's_sign": {"agree": 2, "disagree": 0}, "on_each_pair's_order": {"agree": 1, "disagree": 0}, "mean_difference": -0.095, "mean_absolute_difference_as_percent_of_the_mean_size": 0.4, "mean_absolute_difference_in_changes_between_members_as_percent_of_their_mean_size": 7.0}, "PBEsol against r²SCAN": {"on_each_member's_sign": {"agree": 2, "disagree": 0}, "on_each_pair's_order": {"agree": 1, "disagree": 0}, "mean_difference": -0.14, "mean_absolute_difference_as_percent_of_the_mean_size": 0.4, "mean_absolute_difference_in_changes_between_members_as_percent_of_their_mean_size": 7.3}}}, {"quantity": "shift from the substrate's own line, of a surface atom that the species has changed, in eV", "methods_and_checks": ["Plane-wave PAW DFT in VASP 6.6.1, as the difference of total energies with and without a core hole, corrected on a surface for the hole's periodic images. Each functional takes the same structure, which r²SCAN+rVV10 in our DFT code relaxed, mostly from a learned potential's proposal. Each element's binding energies are tied to one measured line, so the functionals' agreement on their size shows little, and it's their changes between members that test them. The runs have a frozen core, and on our test molecules r²SCAN's 2p shifts of Al, Si, P and S were on average 6 to 7% larger than all-electron PySCF's, by up to 0.6 eV, and some metals' were off by as large a share or more. A small shift whose initial- and final-state parts nearly cancel can be off by a larger one. A member with unlike atoms of an element gives the sort that its note names. Unless the quantity names an element, that atom can be of another element from one member to the next, as the one that binds comes first. Outside metals each face has its own zero, its vacuum level, so a change of binding energy between faces includes that of their potentials, and spectra wouldn't show it as it stands. Members can differ in their site and coverage, and their own records have the known errors."], "members": [{"member": "CO", "note": "4f7/2 of surface Ir bonded to 9 Ir, and to C of the species; its sort is unchecked against measurements", "r²SCAN": 0.3, "RPBE": 0.25, "PBEsol": 0.22}, {"member": "F", "note": "4f7/2 of surface Ir bonded to 9 Ir, and to F of the species; its sort is unchecked against measurements", "r²SCAN": 0.11, "RPBE": 0.11, "PBEsol": 0.13}], "agreement": {"margin": 0.1, "all methods": {"on_each_member's_sign": {"agree": 2, "disagree": 0}, "on_each_pair's_order": {"agree": 0, "disagree": 0, "too_close_to_tell": 1}}, "RPBE against r²SCAN": {"on_each_member's_sign": {"agree": 2, "disagree": 0}, "on_each_pair's_order": {"agree": 1, "disagree": 0}, "mean_difference": -0.025, "mean_absolute_difference_as_percent_of_the_mean_size": 12.2, "mean_absolute_difference_in_changes_between_members_as_percent_of_their_mean_size": 26.3}, "PBEsol against r²SCAN": {"on_each_member's_sign": {"agree": 2, "disagree": 0}, "on_each_pair's_order": {"agree": 0, "disagree": 0, "too_close_to_tell": 1}, "mean_difference": -0.03, "mean_absolute_difference_as_percent_of_the_mean_size": 24.4, "mean_absolute_difference_in_changes_between_members_as_percent_of_their_mean_size": 52.6}}}]}